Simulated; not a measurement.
{"formula": "CuSi2P3", "space_group": "Imm2", "property": "Seebeck coefficient against doping and temperature", "of": {"carriers": "electrons"}, "method": {"name": "Boltzmann equation at a constant relaxation time, on HSE06's bands with spin–orbit coupling, as our own script fitted them to its levels and r²SCAN's", "program": "The DFT code and BoltzTraP2 26.3.1", "known_error": "In our tests on five undoped semimetals at 300 K, it had the wrong sign in two, and missed the measured coefficients by 8 to 79 μV/K, while it gave another, Fe₂VAl, a false gap of about 1 eV. In later tests with the DFT code on ScAs and WSi₂, whose bands overlap by over 1 eV, it had the right signs, and missed their small coefficients by up to 7 μV/K. In our tests on 16 doped crystals with gaps under 1 eV in r²SCAN, it missed 66 measured coefficients by 20 μV/K in the median, and nine in ten by under 70."}, "notes": ["BoltzTraP2 interpolated the bands from 330 k-points that symmetry leaves distinct, and misses further points near the edges by about 1 meV.", "The undoped values hang on the gap, and the coefficient above all on the assumption that electrons and holes have the same relaxation time.", "Each mass is that of one parabolic band with as many electrons and the same conductivity or Seebeck coefficient. Those are of the electrons alone, and count the undoped crystal's own among them.", "While one sign of carrier conducts, the coefficient depends on how the relaxation time changes with energy, and not on its length. The second set of values has scattering in proportion to the density of states, which in doped crystals missed measurements by more, nearly always falling short, and sometimes had the wrong sign.", "Doping only moves the Fermi level in the static crystal's bands, which is crude at 10²¹ per cm³. Phonon drag and polarons are left out, and whether the crystal can be so doped or so heated isn't calculated."], "caution": "Some of these results are doubtful; see the notes after them.", "values": {"net_doping_per_cm3": [1e+18, 1e+19, 1e+20, 1e+21], "seebeck_coefficient_microvolt_per_K": {"300 K": [-450, -268, -101, -42], "600 K": [-90, -271, -178, -75], "900 K": [-57, -122, -224, -103]}, "seebeck_coefficient_with_scattering_by_density_of_states_microvolt_per_K": {"300 K": [-409, -228, -70, -22], "600 K": [-107, -234, -122, -34], "900 K": [-46, -94, -150, -50]}, "seebeck_coefficient_by_axis_microvolt_per_K": {"a": {"300 K": [-451, -268, -101, -36], "600 K": [-99, -272, -174, -67], "900 K": [-57, -120, -214, -94]}, "b": {"300 K": [-449, -260, -92, -43], "600 K": [-244, -307, -172, -76], "900 K": [-212, -244, -230, -104]}, "c": {"300 K": [-439, -292, -121, -66], "600 K": [148, -188, -251, -110], "900 K": [61, -23, -299, -142]}}, "conductivity_over_relaxation_time_1e18_per_ohm_m_s": {"300 K": [0.079, 0.77, 7.6, 71], "600 K": [0.56, 0.95, 7.5, 69], "900 K": [2.4, 2.5, 7.7, 68]}, "conductivity_over_relaxation_time_by_axis_1e18_per_ohm_m_s": {"a": {"300 K": [0.2, 1.9, 19, 150], "600 K": [1.4, 2.3, 19, 150], "900 K": [5.7, 6.1, 18, 140]}, "b": {"300 K": [0.031, 0.3, 2.8, 25], "600 K": [0.16, 0.33, 2.6, 24], "900 K": [0.62, 0.72, 2.6, 24]}, "c": {"300 K": [0.0089, 0.087, 1.0, 35], "600 K": [0.16, 0.17, 1.4, 34], "900 K": [0.84, 0.81, 2.0, 35]}}, "undoped_seebeck_coefficient_microvolt_per_K": {"300 K": -83, "600 K": -49, "900 K": -49}, "undoped_seebeck_coefficient_with_scattering_by_density_of_states_microvolt_per_K": {"300 K": -128, "600 K": -74, "900 K": -40}, "undoped_seebeck_coefficient_by_axis_microvolt_per_K": {"a": {"300 K": -97, "600 K": -59, "900 K": -49}, "b": {"300 K": -318, "600 K": -219, "900 K": -207}, "c": {"300 K": 342, "600 K": 188, "900 K": 70}}, "undoped_conductivity_over_relaxation_time_1e18_per_ohm_m_s": {"300 K": 0.015, "600 K": 0.55, "900 K": 2.4}, "undoped_conductivity_over_relaxation_time_by_axis_1e18_per_ohm_m_s": {"a": {"300 K": 0.037, "600 K": 1.3, "900 K": 5.6}, "b": {"300 K": 0.0045, "600 K": 0.15, "900 K": 0.61}, "c": {"300 K": 0.0037, "600 K": 0.16, "900 K": 0.84}}, "undoped_carriers_of_each_sign_per_cm3": {"300 K": 1.1e+17, "600 K": 4.1e+18, "900 K": 1.8e+19}, "fermi_level_above_the_conduction_band_bottom_eV": {"300 K": [-0.08, -0.01, 0.09, 0.36], "600 K": [-0.12, -0.08, 0.07, 0.36], "900 K": [-0.13, -0.11, 0.03, 0.34]}, "conductivity_mass_in_electron_masses": {"300 K": [0.37, 0.37, 0.37, 0.4], "600 K": [0.37, 0.37, 0.38, 0.41], "900 K": [0.38, 0.38, 0.38, 0.42]}, "seebeck_mass_in_electron_masses": {"300 K": [0.79, 0.79, 0.78, 1.4], "600 K": [0.82, 0.83, 0.86, 1.3], "900 K": [0.93, 0.93, 0.97, 1.2]}, "highest_power_factor_over_relaxation_time_1e10_W_per_m_K2_s": {"300 K": 13, "600 K": 40, "900 K": 72}, "doping_at_that_power_factor_per_cm3": {"300 K": 8e+20, "600 K": 8e+20, "900 K": 9e+20}, "seebeck_coefficient_at_that_power_factor_microvolt_per_K": {"300 K": -47, "600 K": -83, "900 K": -111}, "with_a_coefficient_of_at_least_100_microvolt_per_K": {"highest_power_factor_over_relaxation_time_1e10_W_per_m_K2_s": {"300 K": 8.0, "600 K": 36}, "doping_at_that_power_factor_per_cm3": {"300 K": 6e+19, "600 K": 5e+20}, "seebeck_coefficient_at_that_power_factor_microvolt_per_K": {"300 K": -136, "600 K": -101}}, "gap_of_these_bands_eV": 0.27}, "structure": {"cell": {"a": 3.682, "b": 11.032, "c": 5.273}, "sites": [["Cu", "2a", 0, 0, 0], ["Si", "4d", 0, 0.3367, 0.0096], ["P", "2b", 0, 0.5, 0.2522], ["P", "4d", 0, 0.1664, 0.2505]], "relaxed_in": "r²SCAN", "starting_structure": "a calculated one from the Alexandria database"}, "ground_state": {"method": "r²SCAN", "program": "dft", "energy_above_hull_meV_per_atom": 5, "magnetic_order": "none"}, "notes_on_the_results": {"notes": ["The bands are r²SCAN's, corrected by a fit to HSE06's own levels at 89 k-points. Near the edges the fit misses a point that is left out of it by about 4 meV, on average.", "The bands have a gap of 0.27 eV, against an overlap of 0.04 eV in r²SCAN with spin–orbit coupling.", "Within 0.3 eV of their bottom, the conduction bands have minima at the zone-boundary point k = (0, 1, 0) (one valley), at the zone-boundary point k = (0.5, 0.5, 0) (2 valleys, 0.24 eV higher) and at a point near k = (0.34, 0.99, 0) (2 valleys, 0.28 eV higher). Here k is in the reciprocal axes of the conventional cell. Valleys with a barrier of under 15 meV between them count as one.", "If the real crystal has a gap, even HSE06 may leave it too narrow or closed, since the structure was relaxed without one, which can move the bonds that set it.", "The undoped crystal's own electrons and holes change the coefficient by 10 μV/K or more up to 10¹⁸ per cm³ at 300 K, up to 10¹⁹ at 600 K and up to 10²⁰ at 900 K, and the second set's often at heavier doping and lower temperature too. Those values hang on the gap, and on giving electrons and holes the same relaxation time.", "The values without an axis are for grains of all orientations side by side. It can conduct under 5% as well along c as it does at best, so the coefficient there is of little use, and a few carriers of the other sign can set it.", "The highest power factor is sought among the dopings of 10¹⁷ to 10²¹ per cm³ that give the coefficient the carriers' own sign, and leave the Fermi level within 0.5 eV of the gap. At 300 and 600 K its coefficient is under 100 μV/K in size, so the carriers' own conduction of heat would leave a poor thermoelectric.", "The remaining notes are on the crystal's structure and ground state.", "The crystal lies 5 meV per atom above another structure of this formula, one from Alexandria in space group Cc.", "The ground state's bands, in r²SCAN, touch or overlap only slightly, and that functional can close a real gap."]}, "run_times": {"this_property": ["r²SCAN+SOC single point with band energies, 5 runs (6 atoms, 480 k-points): from 9 s (bands at 21 k-points) to 27 s (bands at 167 k-points) on 16 vCPUs (AMD EPYC), summing to 90 s.", "Gaussian-process model of a hybrid's correction to the bands, 4 runs: 2 s each on 4 vCPUs (Intel Xeon), summing to 8 s.", "HSE06+SOC single point with band energies, 3 runs (6 atoms, 72 k-points, light settings): from 46 s (bands at 28 k-points) to 51 s (bands at 20 k-points) on 16 vCPUs (AMD EPYC), summing to 2.4 min.", "BoltzTraP2, band interpolation and Boltzmann transport (6 atoms, 12 bands, 330 irreducible k-points): 8 s on 4 vCPUs (Intel Xeon).", "BoltzTraP2, band interpolation and search for valleys (6 atoms, 12 bands, 330 irreducible k-points): 5 s on 4 vCPUs (Intel Xeon).", "Together these used 64 vCPU-minutes."]}}